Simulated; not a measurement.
{"subject": "Diffusion of one In adatom at an A step (with a square microfacet) of Hf(0001)", "series": ["Adatoms at an A step (with a square microfacet) of Hf(0001), in which the adatom changes", "In adatoms at an A step (with a square microfacet) of metals' close-packed faces, in which the substrate's metal changes"], "substrate": "The cell has Hf₁₀₈ and one adatom, in 9.48 × 22.45 Å at 90°, and is 25.9 Å high. It was cut from the hcp crystal (a = 3.160 Å in PBEsol, and r²SCAN+rVV10's c/a of 1.577), with close-packed rows along x, and its lowest 54 atoms are held. The slab is the vicinal (1 0 -1 8) face, whose straight steps have no kinks and lie only four or five rows apart. The clean slab was relaxed in each semilocal method, also from one random shake, which found nothing lower by over 0.02 eV. No other reconstruction was tried, whatever the real face does.", "method": {"PBEsol": "Plane-wave PAW in the DFT code, with a cutoff of 420 eV (the middle of a smooth one), 4 × 2 k-points shifted off Γ, Gaussian smearing of 0.15 eV extrapolated to zero, and a dipole correction. Sites and saddles were run without spin, unless a test of each found a lower magnetic state. Each site and saddle is converged to 0.03 eV/Å on DFT's own forces, and each saddle's DFT curvature along its path is negative or nearly zero, unless a doubt says otherwise. Forces had an SCF tolerance of 1e-6 eV an atom, which is looser than the default. Each energy had the default, and the program's search for lower electronic states. In a magnetic slab that search keeps the order of the slab's moments.", "r²SCAN+rVV10": "Converged in the same way at its own lattice constant (+0.8%), with a cutoff of 450 eV. Its points began at PBEsol's, and it had no search of its own for other sites or paths.", "RPBE": "Converged in the same way at its own lattice constant (+2.3%), with a cutoff of 420 eV. Its points began at PBEsol's, and it had no search of its own for other sites or paths.", "search": "The learned potential PET-MAD-S v1.6.0 and then PET-OMAD-S v1.0.0, corrected to this case's 45 PBEsol points, proposed the structures. From 21 unlike places it found 5 sites and traced 5 paths between sites, and 3 exchanges with one surface atom, of which DFT followed the lowest if it came within about 0.6 eV of the hops. Every energy here is DFT's, but which sites a saddle joins, and the stability of each point in other directions, rest on that corrected potential.", "left_out": "The energies have no zero-point or thermal part, and no spin–orbit coupling. The cell is neutral, and the surface has no defects but those named."}, "known_errors": ["Against 5 measured barriers along steps, r²SCAN+rVV10's median error is 35% (0.27 eV), and against 10 measured Ehrlich–Schwoebel barriers it is 0.15 eV (120% of their mean size), with 0.68 eV the worst. PBEsol's are 39% and 136%, and RPBE's 30% and 98%. Always guessing the median measured value would err by 18% and 0.05 eV (44%), so both miss our marks. It was noticed afterwards that one measured descent probably counts from a trap at the step's brink. Counted so, r²SCAN+rVV10's median error falls to 0.10 eV (85%), which still misses. Real steps have kinks, at which descent can be easier. On flat faces, mostly of metals, r²SCAN+rVV10's barriers have a median error of 26% against 87 measurements, which misses our mark of 20%.", "Against 26 measured adsorption energies of metal atoms, nearly all on metals, r²SCAN+rVV10's median error is 26% (0.53 eV; always guessing the measured median gives 15%), and it binds too strongly in 21. That misses our mark of 10%.", "A harder search from other starts, begun on another potential, was made for 7 random cases of this sort (1 slower one had not ended, and may do worse). It changed none of 27 barriers by over 0.03 eV, and 1 more had a value in only one of the searches. Rearranged structures are only met by chance, and it met one over 0.1 eV below the usual search's lowest in none of those cases.", "In 4 random cases at steps, one more layer with a finer k-mesh and more vacuum changed barriers by a mean of 0.02 eV (4% of their mean size) and at most 0.05 eV, and adsorption energies by a mean of 0.01 eV (1% or less of their mean size) and at most 0.01 eV. It changed one case's Ehrlich–Schwoebel barriers by more, from +0.09 to -0.06 eV by a hop, and from -0.07 to -0.16 by exchange. Wider terraces weren't tried. "], "meanings": "An adsorption energy is from the clean slab and the free atom, and is negative where the atom binds. The terrace's hop runs along the step, between the first and second rows behind the edge's own. A barrier for descending counts from the lowest site at the brink, or from the terrace's if the brink has none. An Ehrlich–Schwoebel barrier is the descent's saddle less that of the terrace's hop. In an exchange the adatom takes the place of an atom of the edge, and pushes it out to the step's foot. Exchange on the terrace and along the foot isn't covered, though on some (100) faces it is the terrace's easier move.", "doubts": ["Some of these results are doubtful; see the notes after them."], "energies_eV": {"barrier for hopping on the terrace": {"PBEsol": 0.129, "r²SCAN+rVV10": 0.205, "RPBE": 0.118}, "barrier for hopping along the step's foot": {"PBEsol": 0.378, "r²SCAN+rVV10": 0.411, "RPBE": 0.337}, "barrier for descending by a hop": {"PBEsol": 0.796, "r²SCAN+rVV10": 0.807, "RPBE": 0.701}, "Ehrlich–Schwoebel barrier, by a hop": {"PBEsol": 0.753, "r²SCAN+rVV10": 0.687, "RPBE": 0.64}, "barrier for descending by exchange": {"PBEsol": 0.482, "r²SCAN+rVV10": 0.58, "RPBE": 0.673}, "Ehrlich–Schwoebel barrier, by exchange": {"PBEsol": 0.439, "r²SCAN+rVV10": 0.461, "RPBE": 0.612}, "energy at the step's foot, from the terrace": {"PBEsol": -0.585, "r²SCAN+rVV10": -0.611, "RPBE": -0.431}, "adsorption energy at the step's foot": {"PBEsol": -3.743, "r²SCAN+rVV10": -3.868, "RPBE": -2.943}}, "agreement_between_methods": ["The barrier for hopping along the step's foot spans 0.074 eV among these 3 methods, or 20% of their mean size.", "The adsorption energy at the step's foot spans 0.925 eV among these 3 methods, or 26% of their mean size.", "Of descent by a hop and descent by exchange, descent by exchange is lower in PBEsol, r²SCAN+rVV10 and RPBE.", "They agree on the sign of each energy that more than one of them gives."], "rates_per_second": {"about": "At 25, 100, 250 and 400 °C, for crossing one copy of that saddle from the site that its barrier counts from, by transition-state theory with no tunnelling or recrossing. Every method takes PBEsol's prefactors, which treat the adatom alone, on a held slab, as a quantum harmonic oscillator. The prefactors haven't been checked against measurements, and an error of 0.1 eV in a barrier changes a rate 49-fold at 25 °C and 5.6-fold at 400 °C.", "hopping on the terrace": {"prefactor": "2.1e12, 2.1e12, 2.1e12, 2.1e12 (from vibrations of 1.5, 1.6 and 3.1 THz at the site, and 1.2 and 3.1 THz across the saddle)", "note": "The barrier is under 3 kT from 250 °C in PBEsol and RPBE. The motion is then no longer by separate hops, and the rate is only a scale.", "PBEsol": "1.4e10, 3.8e10, 1.2e11, 2.3e11", "r²SCAN+rVV10": "7.2e8, 3.6e9, 2.2e10, 6.1e10", "RPBE": "2.1e10, 5.4e10, 1.5e11, 2.7e11", "fastest_over_slowest": "30, 15, 6.9, 4.5"}, "hopping along the step's foot": {"prefactor": "2.8e12, 2.8e12, 2.8e12, 2.8e12 (from vibrations of 2.1, 2.4 and 3.1 THz at the site, and 1.9 and 3.1 THz across the saddle)", "PBEsol": "1.1e6, 2.2e7, 6.4e8, 4.1e9", "r²SCAN+rVV10": "3.2e5, 7.9e6, 3.1e8, 2.3e9", "RPBE": "5.7e6, 7.9e7, 1.6e9, 8.4e9", "fastest_over_slowest": "18, 10, 5.2, 3.6"}, "descending by a hop": {"prefactor": "1.9e12, 1.9e12, 1.9e12, 1.9e12 (from vibrations of 1.2, 1.3 and 3.1 THz at the site, and 1.0 and 2.7 THz across the saddle)", "PBEsol": "6.5e-2, 3.3e1, 4.0e4, 2.0e6", "r²SCAN+rVV10": "4.2e-2, 2.3e1, 3.1e4, 1.7e6", "RPBE": "2.6e0, 6.3e2, 3.3e5, 1.0e7", "fastest_over_slowest": "62, 27, 10, 6.2"}, "descending by exchange": {"prefactor": "2.1e12, 2.1e12, 2.1e12, 2.1e12 (assumed to be that for hopping on the terrace, so these rates may be tenfold off or more)", "PBEsol": "1.5e4, 6.5e5, 4.8e7, 5.2e8", "r²SCAN+rVV10": "3.3e2, 3.1e4, 5.4e6, 9.5e7", "RPBE": "8.8e0, 1.7e3, 6.9e5, 1.9e7", "fastest_over_slowest": "1.7e3, 3.8e2, 69, 27"}}, "sites_and_saddles_in_PBEsol": {"terrace site": {"nearest_neighbours_A": "3 Hf at 2.97", "distance_beyond_the_edge's_row_A": -3.49, "height_over_the_edge's_row_A": 2.35, "most_displaced_atom_of_the_slab": "Hf, by 0.07 Å", "adatom's_Hirshfeld_moment_muB": 0.0, "change_in_the_work_function_eV": -0.02, "atoms_around_the_adatom_A": "In 0.00 0.00 0.00; Hf 0.00 -1.32 -2.66; Hf -1.59 1.41 -2.07; Hf 1.59 1.42 -2.07; Hf 0.00 3.87 -1.47; Hf -3.16 -1.34 -2.58; Hf 3.16 -1.35 -2.58"}, "saddle on the terrace": {"energy_over_the_terrace_site_eV": 0.129, "nearest_neighbours_A": "1 Hf at 2.84, 1 Hf at 3.05, 1 Hf at 3.35", "distance_beyond_the_edge's_row_A": -4.33, "height_over_the_edge's_row_A": 2.44, "most_displaced_atom_of_the_slab": "Hf, by 0.15 Å", "adatom's_Hirshfeld_moment_muB": 0.0, "change_in_the_work_function_eV": -0.03, "adatom's_rough_share_of_the_motion_along_the_path": 0.96, "atoms_around_the_adatom_A": "In 0.00 0.00 0.00; Hf -0.89 -0.42 -2.66; Hf 0.67 2.25 -1.95; Hf 2.21 -0.48 -2.47; Hf -2.43 2.23 -1.89; Hf 0.68 -3.15 -3.02"}, "site at the brink": {"energy_over_the_terrace_site_eV": 0.085, "nearest_neighbours_A": "1 Hf at 2.93, 2 Hf at 3.03", "distance_beyond_the_edge's_row_A": -1.63, "height_over_the_edge's_row_A": 2.43, "most_displaced_atom_of_the_slab": "Hf, by 0.06 Å", "adatom's_Hirshfeld_moment_muB": 0.0, "change_in_the_work_function_eV": 0.05, "atoms_around_the_adatom_A": "In 0.00 0.00 0.00; Hf 0.00 2.10 -2.05; Hf 1.59 -0.39 -2.55; Hf -1.59 -0.39 -2.55; Hf 3.14 2.08 -1.96; Hf -3.15 2.09 -1.96"}, "saddle of the descent by a hop": {"energy_over_the_terrace_site_eV": 0.881, "nearest_neighbours_A": "1 Hf at 2.99, 1 Hf at 3.00", "distance_beyond_the_edge's_row_A": 1.44, "height_over_the_edge's_row_A": 2.07, "most_displaced_atom_of_the_slab": "Hf, by 0.06 Å", "adatom's_Hirshfeld_moment_muB": 0.0, "change_in_the_work_function_eV": 0.04, "adatom's_rough_share_of_the_motion_along_the_path": 0.97, "atoms_around_the_adatom_A": "In 0.00 0.00 0.00; Hf -1.53 -0.95 -2.38; Hf 1.56 -0.95 -2.38; Hf 0.01 -3.48 -2.82; Hf -1.56 1.50 -4.19; Hf 1.58 1.50 -4.19"}, "saddle of the descent by exchange": {"energy_over_the_terrace_site_eV": 0.567, "nearest_neighbours_A": "1 Hf at 2.84, 1 Hf at 2.95, 1 Hf at 2.96, 1 Hf at 3.27", "distance_beyond_the_edge's_row_A": -0.53, "height_over_the_edge's_row_A": 1.26, "most_displaced_atom_of_the_slab": "Hf, by 1.94 Å, with its neighbours 1 Hf at 2.67, 1 In at 2.84, 1 Hf at 2.94, 1 Hf at 3.01, 1 Hf at 3.16 Å", "adatom's_Hirshfeld_moment_muB": 0.0, "change_in_the_work_function_eV": 0.03, "adatom's_rough_share_of_the_motion_along_the_path": 0.37, "atoms_around_the_adatom_A": "In 0.00 0.00 0.00; Hf -0.91 2.51 -0.96; Hf 1.58 -1.83 -1.70; Hf -1.63 -1.79 -1.69; Hf 3.02 0.72 -1.02; Hf -3.29 0.77 -0.98; Hf 1.46 0.60 -3.44; Hf -1.59 0.65 -3.42"}, "site at the step's foot": {"energy_over_the_terrace_site_eV": -0.585, "nearest_neighbours_A": "2 Hf at 2.99, 2 Hf at 3.11, 1 Hf at 3.12", "distance_beyond_the_edge's_row_A": 2.75, "height_over_the_edge's_row_A": 0.04, "most_displaced_atom_of_the_slab": "Hf, by 0.07 Å", "adatom's_Hirshfeld_moment_muB": 0.0, "change_in_the_work_function_eV": 0.05, "atoms_around_the_adatom_A": "In 0.00 0.00 0.00; Hf -1.60 -0.24 -2.52; Hf 1.60 -0.24 -2.52; Hf -1.58 -2.61 -0.63; Hf 1.58 -2.61 -0.63; Hf 0.00 2.45 -1.93"}, "saddle along the step's foot": {"energy_over_the_terrace_site_eV": -0.207, "nearest_neighbours_A": "1 Hf at 2.89, 1 Hf at 3.17, 2 Hf at 3.19", "distance_beyond_the_edge's_row_A": 3.3, "height_over_the_edge's_row_A": 0.05, "most_displaced_atom_of_the_slab": "Hf, by 0.14 Å", "adatom's_Hirshfeld_moment_muB": 0.0, "change_in_the_work_function_eV": 0.05, "adatom's_rough_share_of_the_motion_along_the_path": 0.94, "atoms_around_the_adatom_A": "In 0.00 0.00 0.00; Hf 0.00 -0.82 -2.77; Hf 0.00 -3.06 -0.81; Hf -1.55 1.90 -2.04; Hf 1.55 1.90 -2.04; Hf -3.13 -0.77 -2.60; Hf 3.13 -0.77 -2.60"}}, "clean_surface": {"work_function_eV": {"PBEsol": 4.02, "r²SCAN+rVV10": 4.0, "RPBE": 3.8}, "largest_Hirshfeld_moment_of_an_atom_muB": {"PBEsol": 0.0, "r²SCAN+rVV10": 0.83, "RPBE": 0.3}}, "free_atom": {"moment_muB": {"PBEsol": 1.0, "r²SCAN+rVV10": 1.0, "RPBE": 1.0}}, "notes_on_the_results": {"doubts": ["For the clean slab, the program warned in r²SCAN+rVV10 that a lower magnetic order may exist.", "For the saddle of the descent by a hop, the program warned in RPBE that a lower magnetic order may exist.", "For the site at the step's foot and saddle along the step's foot, the program warned in RPBE that it couldn't confirm the electronic state as the lowest.", "The clean slab is magnetic in r²SCAN+rVV10 (up to 0.83 μB on an atom) and RPBE (up to 0.30 μB on an atom), but not in PBEsol. That magnetism may be an error of the functional, which its values then carry."]}, "run_times": ["r²SCAN+rVV10 relaxation of a bulk metal in the DFT code (2 atoms): 16 s on 8 vCPUs (AMD EPYC).", "r²SCAN+rVV10 relaxation of a clean slab (108 atoms): 585 s on one H100.", "PBEsol relaxation of a bulk metal in the DFT code (2 atoms): 10 s on 8 vCPUs (AMD EPYC).", "PBEsol relaxation of a clean slab, 2 runs (108 atoms): 28 to 57 s each on one H100.", "search for sites and paths on the learned potential PET-MAD-S v1.6.0 (109 atoms): 479 s on 8 vCPUs (AMD EPYC).", "PBEsol single points that steer the search in the DFT code, 6 runs (109 atoms): 15 to 47 s each on one H100.", "search for sites and paths on the learned potential PET-OMAD-S v1.0.0, corrected to the DFT points so far, 4 runs (109 atoms): 273 to 418 s each on 8 vCPUs (AMD EPYC, Intel Xeon).", "PBEsol points that settle a minimum, and its search for lower states, in the DFT code, 4 runs (109 atoms): 64 to 69 s each on one H100.", "PBEsol points that settle a saddle, and its search for lower states, in the DFT code, 5 runs (109 atoms): 70 to 93 s each on one H100.", "PBEsol single point of a clean slab, with the search for lower states, in the DFT code (108 atoms): 55 s on one H100.", "PBEsol states of a free atom in the DFT code (1 atoms): 49 s on 8 vCPUs (AMD EPYC).", "PBEsol single points for the adatom's vibrations in the DFT code, 6 runs (109 atoms): 39 to 55 s each on one H100.", "r²SCAN+rVV10 single point of a clean slab, with the search for lower states, in the DFT code (108 atoms): 135 s on one H100.", "r²SCAN+rVV10 states of a free atom in the DFT code (1 atoms): 169 s on 8 vCPUs (AMD EPYC).", "r²SCAN+rVV10 points that settle a minimum, and its search for lower states, in the DFT code, 3 runs (109 atoms): 167 to 184 s each on one H100.", "r²SCAN+rVV10 points that settle a saddle, and its search for lower states, in the DFT code, 5 runs (109 atoms): 159 to 377 s each on one H100.", "RPBE relaxation of a bulk metal in the DFT code (2 atoms): 22 s on 8 vCPUs (AMD EPYC).", "RPBE relaxation of a clean slab, 2 runs (108 atoms): 113 to 248 s each on one H100.", "RPBE single point of a clean slab, with the search for lower states, in the DFT code (108 atoms): 318 s on one H100.", "RPBE states of a free atom in the DFT code (1 atoms): 86 s on 8 vCPUs (AMD EPYC).", "RPBE points that settle a minimum, and its search for lower states, in the DFT code, 3 runs (109 atoms): 172 to 382 s each on one H100.", "RPBE points that settle a saddle, and its search for lower states, in the DFT code, 5 runs (109 atoms): 200 to 425 s each on one H100."]}